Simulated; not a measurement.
{"formula": "TiO2", "space_group": "P4_2/mnm", "property": "a calculation that gave no result", "of": {"calculation": "the study of a defect in DD-RSH-CAM", "settings": {"put": "Re", "on": "Ti", "light": true}}, "method": {"name": "the study of a defect in DD-RSH-CAM, for the crystal as relaxed in r²SCAN", "program": "VASP 6.6.1"}, "notes": ["The remaining notes are on the crystal's structure and ground state.", "A real form can lie above another if it is made at high pressure or temperature. DFT can also misrank two forms, as r²SCAN puts rutile above anatase, and hcp Co above bcc.", "The gap in r²SCAN is typically 20 to 30% too narrow, by our tests."], "structure": {"cell": {"a": 4.597, "c": 2.954}, "sites": [["Ti", "2a", 0, 0, 0], ["O", "4f", 0.3046, 0.3046, 0]], "relaxed_in": "r²SCAN", "starting_structure": "a measured one from the Crystallography Open Database"}, "ground_state": {"method": "r²SCAN", "program": "our DFT code", "energy_above_hull_meV_per_atom": 14, "magnetic_order": "none"}, "notes_on_the_results": {"notes": ["Not enough of the hybrid's runs finished soundly to give an energy.", "The remaining notes are on the crystal's structure and ground state.", "The crystal lies 14 meV per atom above another structure of this formula, a measured one (COD 7206075) in space group I4_1/amd."]}, "run_times": {"this_calculation": ["Our DFT code, r²SCAN DFPT permittivity and Born charges with their ground state (6 atoms, 216 k-points, further k-points of its own for the field's response): 11 s on 4 vCPUs (AMD EPYC).", "Our DFT code, RPA@r²SCAN dielectric matrix at one q-point with its ground state (6 atoms, 8 k-points, 560 empty bands, 150 eV screening cutoff): 6 s on 4 vCPUs (AMD EPYC).", "Our DFT code, DD-RSH-CAM single point (6 atoms, 200 k-points): 11 s on 16 vCPUs (AMD EPYC).", "Our DFT code, DD-RSH-CAM's screened stand-in single point with band energies (6 atoms, 200 k-points, bands at 3 k-points): 23 s on 16 vCPUs (AMD EPYC).", "Our DFT code, r²SCAN single point (6 atoms, 144 k-points): 5 s on 4 vCPUs (AMD EPYC).", "Our DFT code, HSE06 single point with band energies (6 atoms, 200 k-points, bands at 3 k-points): 17 s on 16 vCPUs (AMD EPYC).", "Our DFT code, r²SCAN single point with band energies (6 atoms, 490 k-points, bands at 4 k-points): 9 s on 4 vCPUs (Intel Xeon).", "Our DFT code, r²SCAN DFPT Γ-point phonons, permittivity and Born charges with their ground state (6 atoms, 216 k-points, further k-points of its own for the field's response): 23 s on 4 vCPUs (AMD EPYC).", "Our DFT code, r²SCAN DFPT Γ-point phonons with their ground state (6 atoms, 882 k-points): 14 s on 16 vCPUs (AMD EPYC).", "pydefect, finite-size charge corrections, 38 runs: 1 to 3 s each on 4 vCPUs (AMD EPYC), summing to 88 s."]}}